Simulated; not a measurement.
{"formula": "C17H11ClO2", "space_group": "P2_1", "property": "spin–orbit splittings at the band edges", "method": {"name": "r²SCAN with spin–orbit coupling", "program": "dft", "known_error": "In our tests on 11 semiconductors with no atom heavier than tellurium, r²SCAN's split-off energies were typically 5% under the measured ones (in Carrier and Wei, arXiv:cond-mat/0403409), while its gaps are usually too narrow, and its spin splittings have had only one test against measurement (Sakano et al., arXiv:1205.3005)."}, "notes": ["The bands, and so the gap, were made self-consistent with spin–orbit coupling, with no atom moved.", "Coordinates of k are in the reciprocal axes of the conventional cell.", "The remaining notes are on the crystal's structure and ground state.", "In a crystal of molecules, the gap in r²SCAN+rVV10 was typically 35 to 45% narrower than by G₀W₀ in our tests."], "values": {"r²SCAN_gap_without_the_coupling_eV": 2.33, "r²SCAN_gap_with_the_coupling_eV": 2.33, "valence_top_at": "near k = (0.5, 0.25, 0)", "conduction_bottom_at": "zone-boundary point k = (0, 0.5, 0.5)", "valence_spin_splitting_meV": 1, "conduction_spin_splitting_meV": 0}, "structure": {"cell": {"a": 8.019, "b": 5.908, "c": 13.503, "beta": 89.76}, "sites": [["C", "2a", 0.027, 0, 0.0864], ["C", "2a", 0.0684, 0.0892, 0.8292], ["C", "2a", 0.0985, 0.6318, 0.1512], ["C", "2a", 0.1073, 0.337, 0.3953], ["C", "2a", 0.1395, 0.4614, 0.8912], ["C", "2a", 0.1464, 0.8364, 0.1086], ["C", "2a", 0.1473, 0.3463, 0.4954], ["C", "2a", 0.153, 0.1515, 0.3363], ["C", "2a", 0.188, 0.2552, 0.8489], ["C", "2a", 0.2349, 0.1637, 0.5321], ["C", "2a", 0.2393, 0.9683, 0.375], ["C", "2a", 0.281, 0.9737, 0.4755], ["C", "2a", 0.3654, 0.2198, 0.8245], ["C", "2a", 0.3685, 0.9331, 0.632], ["C", "2a", 0.367, 0.827, 0.542], ["C", "2a", 0.4277, -0.0182, 0.809], ["C", "2a", 0.4345, 0.8614, 0.725], ["H", "2a", 0.0644, 0.1583, 0.0523], ["H", "2a", 0.0398, 0.477, 0.3626], ["H", "2a", 0.1068, 0.9289, 0.7972], ["H", "2a", 0.112, 0.4882, 0.5417], ["H", "2a", 0.1196, 0.1502, 0.2587], ["H", "2a", 0.192, 0.5056, 0.1685], ["H", "2a", 0.2342, 0.587, 0.9071], ["H", "2a", 0.2771, 0.8686, 0.0937], ["H", "2a", 0.2746, 0.8265, 0.3284], ["H", "2a", 0.4199, 0.663, 0.5265], ["H", "2a", 0.4919, 0.6954, 0.7259], ["O", "2a", 0.289, 0.14, 0.6274], ["O", "2a", 0.4663, 0.3738, 0.8217], ["Cl", "2a", 0.5086, 0.8769, 0.9188]], "relaxed_in": "r²SCAN+rVV10", "starting_structure": "a measured one from the Crystallography Open Database"}, "ground_state": {"method": "r²SCAN+rVV10", "program": "dft", "energy_above_hull_meV_per_atom": 255, "magnetic_order": "none"}, "notes_on_the_results": {"notes": ["Without the coupling, neither edge is a threefold level that lies clear of the other bands, so no split-off energy is given.", "Spins at the valence edge: the band's two branches lie within 1 meV of each other. The edge is a valley away from the k-points at which time reversal makes them meet, so it has no linear coefficient.", "Spins at the conduction edge: the band's two branches lie within 1 meV of each other. At the zone-boundary point k = (0, 0.5, 0.5) the level is fourfold, or nearly, so no one linear coefficient describes it.", "The remaining notes are on the crystal's structure and ground state.", "Its volume ends 8% smaller than in the measured structure from which it began. The calculation leaves out thermal and zero-point expansion."]}, "run_times": {"this_property": ["r²SCAN single point, 2 runs (62 atoms): 12 s (60 k-points) and 14 s (18 k-points) on 16 vCPUs.", "r²SCAN single point with band energies, 3 runs (62 atoms, 18 k-points): from 14 s (bands at 46 k-points) to 27 s (bands at 39 k-points) on 16 vCPUs, summing to 67 s.", "r²SCAN+SOC single point with band energies (62 atoms, 18 k-points, with a search for the band edges over many further k-points): 1.7 min on 16 vCPUs (AMD EPYC).", "Together these used 52 vCPU-minutes."]}}